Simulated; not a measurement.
{"formula": "Zr3NbN3", "space_group": "Cmcm", "property": "optical response and colour of a metal", "method": {"name": "r²SCAN", "program": "dft", "known_error": "In our tests on 21 metals, its reflectance near 633 nm missed the measured one by 4 percentage points in the median, but by 19 to 28 in copper, TiN and AuAl₂, and in an earlier test by 38 in VN."}, "notes": ["The spectrum is that of independent particles, without local fields or spin–orbit coupling. The free electrons' damping isn't calculated, but taken as 0.1 eV. The transitions between bands are smeared by 0.1 eV, and their lifetimes, which would smooth peaks and dips, are left out.", "A reflectance is a flat surface's at normal incidence, and the colour is that of its mirror reflection in daylight. They and ε are means over polarisations. The film is free-standing and has that mean ε, and the sunlight is AM1.5G. The sphere is far smaller than the wavelength, and a value for a range is a mean over photon energy.", "The lowest plasmon is taken as the first energy at which ε₁ rises through zero with an ε₂ under 2, or under 5 if that zero is sharp. The strongest peak of energy loss can lie far higher. Over 8 eV ε₁ often grazes zero, so the plasmon can be many eV wide, and another zero could have counted. Its energy hasn't been tested against measurement."], "structure": {"cell": {"a": 8.821, "b": 9.109, "c": 4.628}, "sites": [["Zr", "4c", 0, 0.1194, 0.25], ["Zr", "8g", 0.2401, 0.376, 0.25], ["Nb", "4c", 0, 0.6389, 0.25], ["N", "4c", 0, 0.8746, 0.25], ["N", "8g", 0.2466, 0.6251, 0.25]], "relaxed_in": "r²SCAN", "starting_structure": "a calculated one from the Alexandria database"}, "values": {"unscreened_plasma_energy_of_free_electrons_eV": 4.2, "least_unscreened_plasma_energy_over_polarisations_eV": 4.01, "polarisation_of_plasmon_and_onset": "none, as they are those of the mean ε", "lowest_plasmon_eV": 15.79, "interband_onset_eV": null, "reflectance_percent": {"450 nm": 49, "550 nm": 53, "633 nm": 53, "650 nm": 54}, "permittivity_at_633_nm": {"ε1": 0.32, "ε2": 17}, "interband_ε2": {"0.5 eV": 49, "0.75 eV": 36, "1 eV": 28, "1.25 eV": 27, "1.5 eV": 20, "2 eV": 17, "3 eV": 12, "5 eV": 5.7}, "colour_CIELAB": {"L*": 78, "a*": 0, "b*": 3, "C*": 3}, "sunlight_absorbed_by_an_opaque_piece_percent": 43, "daylight_through_a_10_nm_film_percent": 27, "width_of_hyperbolic_range_eV": 0.0, "absorption_of_a_small_sphere_in_water_um2_per_um3": {"400 to 700 nm": 17, "700 to 1350 nm": 5.9}, "mean_interband_ε2_from_800_to_2500_nm": 30}, "ground_state": {"method": "r²SCAN", "program": "dft", "energy_above_hull_meV_per_atom": 78, "magnetic_order": "none"}, "notes_on_the_results": {"notes": ["The free electrons' plasma energy is 4.20 eV (4.0 along a, 4.4 along b and 4.2 along c). The mean ε₁ first rises through zero at 1.91 eV, but with an ε₂ of 17 that is too damped to count as a plasmon. The lowest zero that is sharp, or has little loss, is the plasmon at 15.79 eV.", "The mean ε₂ of the transitions between bands is already over 1 at 0.3 eV, the lowest energy that is looked at, so no onset is given. A clear window, in which it stays under 1 just above the plasmon, is looked for only where the plasmon lies under 5 eV.", "At 633 nm, by axis, ε is 7.1 + 20i along a, −9.9 + 16i along b and 3.7 + 16i along c. Depending on the polarisation, it reflects 49% along a, 65% along b and 47% along c, a contrast of 18 points.", "Between 0.5 and 5 eV, a small sphere of it in water absorbs with its most prominent peak at 4.64 eV, where its cross-section for each volume is 54 μm² per μm³ and ε is 0.43 + 6.2i for the polarisation that absorbs most. The sphere's plasmon needs ε₁ near −3.5 and a small ε₂.", "From 1.03 eV to 3.19 eV, ε₁ is negative for one polarisation and positive for another, and that is the widest of several such stretches. But to count as hyperbolic it has to be larger in size than ε₂ in both, and no such range is 0.05 eV wide. Within that stretch it comes nearest at 1.96 eV, where ε is 7.2 + 20i along a, −9.9 + 16i along b and 3.7 + 16i along c."]}, "run_times": {"this_property": ["r²SCAN single point with independent-particle optics (14 atoms, 300 k-points, 150-point k-mesh for the optics, 165 bands, k·p interpolation between the k-points): 2.0 min on 4 vCPUs (Intel Xeon)."]}}